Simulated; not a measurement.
{"formula": "Bi4Te5S", "space_group": "Cm", "property": "spin–orbit splittings at the band edges", "method": {"name": "r²SCAN with spin–orbit coupling", "program": "dft", "known_error": "In our tests on 11 semiconductors with no atom heavier than tellurium, r²SCAN's split-off energies were typically 5% under the measured ones (in Carrier and Wei, arXiv:cond-mat/0403409), while its gaps are usually too narrow, and its spin splittings have had only one test against measurement (Sakano et al., arXiv:1205.3005)."}, "notes": ["The bands, and so the gap, were made self-consistent with spin–orbit coupling, with no atom moved.", "The remaining notes are on the crystal's structure and ground state.", "Without spin–orbit coupling, the gap in r²SCAN+rVV10 of a compound of Pb, Bi or Po can be far wider than the real one, as it is in PbTe and Bi₂Te₃.", "With spin–orbit coupling a gap in r²SCAN+rVV10 is usually too narrow, so it needn't be nearer the real one than the gap without."], "structure": {"cell": {"a": 20.866, "b": 4.335, "c": 7.49, "beta": 97.09}, "sites": [["Bi", "2a", 0, 0, 0], ["Bi", "2a", 0.2017, 0, 0.4103], ["Bi", "2a", 0.4974, 0, 0.5204], ["Bi", "2a", 0.6968, 0, 0.9108], ["Te", "2a", 0.0997, 0, 0.7068], ["Te", "2a", 0.2827, 0, 0.0997], ["Te", "2a", 0.5962, 0, 0.21], ["Te", "2a", 0.7838, 0, 0.6107], ["Te", "2a", 0.9161, 0, 0.3146], ["S", "2a", 0.4359, 0, 0.8204]], "relaxed_in": "r²SCAN+rVV10", "starting_structure": "a calculated one, made by putting other elements into a structure from the Materials Project or the Crystallography Open Database and relaxing it with the learned potential PET-OMat"}, "values": {"r²SCAN_gap_without_the_coupling_eV": 0.69, "r²SCAN_gap_with_the_coupling_eV": 0.0}, "ground_state": {"method": "r²SCAN+rVV10", "program": "dft", "energy_above_hull_meV_per_atom": 28, "magnetic_order": "none"}, "notes_on_the_results": {"notes": ["With the coupling any gap is under 0.05 eV in this functional, so there are no band edges to tell of."]}, "run_times": {"this_property": ["r²SCAN single point, 2 runs (10 atoms): 9 s (36 k-points) and 18 s (135 k-points) on 4 vCPUs (AMD EPYC).", "r²SCAN single point with band energies (10 atoms, 80 k-points, bands at 114 k-points): 14 s on 16 vCPUs (AMD EPYC).", "r²SCAN single point with band energies (10 atoms, 80 k-points, bands at 5 k-points): 19 s on 4 vCPUs (AMD EPYC).", "r²SCAN+SOC single point with band energies (10 atoms, 48 k-points, with a search for the band edges over many further k-points): 85 s on 16 vCPUs (AMD EPYC).", "Together these used 29 vCPU-minutes."]}}